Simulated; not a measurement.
{"formula": "CrGeVO6", "space_group": "P4_2nm", "property": "magnetic ground state among collinear orders", "method": {"name": "r²SCAN+U (U = 1 eV on Cr and 1 eV on V)", "program": "dft", "known_error": "On oxides and halides with a U in our tests, it told rightly whether a magnet has a net moment or is an antiferromagnet in 158 of 184, missed measured ordered moments by 0.3 μB on average, and gave an order to 10 of 11 that really have none. Its competing phases and elements may have used one too. Put on one zero, their energies agreed within 0.13 meV per atom in nine of ten, but about one magnetic run in fifty ended in another state."}, "notes": ["The moments are spins alone, and a site's is that within a sphere whose radius is about 0.4 of its atom's shortest bond.", "In our tests on oxides, the gap in r²SCAN with a U missed measured ones by 0.5 eV on average, and was about as often too wide as too narrow."], "caution": "Some of these results are doubtful; see the notes after them.", "structure": {"cell": {"a": 4.488, "c": 8.626}, "sites": [["Cr", "2a", 0, 0, 0], ["Ge", "2a", 0, 0, 0.3323], ["V", "2a", 0, 0, 0.672], ["O", "4c", 0.1883, 0.1883, 0.4992], ["O", "4c", 0.1975, 0.1975, 0.1714], ["O", "4c", 0.1994, 0.1994, 0.8222]], "relaxed_in": "r²SCAN+U (U = 1 eV on Cr and 1 eV on V)", "starting_structure": "a calculated one from the Alexandria database"}, "values": {"magnetic_order": "antiferromagnetic", "kind_of_order_is_decided_in_this_method": true, "net_moment_μB_per_formula_unit": 0.0, "site_moments_μB": {"Cr": [2.33, -2.33], "V": [0.05, -0.05]}, "list_of_orders": [{"order": "the ground state's order (spins opposed in all of the Cr–Cr pairs at 4.49 Å and half at 5.35 Å)", "energy_meV_per_magnetic_atom": -2.1}, {"order": "spins opposed in none of the Cr–Cr pairs at 4.49 Å and all at 5.35 Å", "energy_meV_per_magnetic_atom": -1.5}, {"order": "spins opposed in none of the Cr–Cr pairs at 4.49 Å and half at 5.35 Å", "energy_meV_per_magnetic_atom": -0.8}, {"order": "parallel spins", "energy_meV_per_magnetic_atom": 0}]}, "ground_state": {"method": "r²SCAN+U", "program": "dft", "energy_above_hull_meV_per_atom": 58}, "notes_on_the_results": {"notes": ["By their coarse meshes of k-points, the list's energies can be several meV off.", "Spins are opposed in all of the Cr–Cr pairs at 4.49 Å and in half at 5.35 Å. The spins form (111) layers 1.5 Å apart, two up and two down.", "This is the lowest state found from eight collinear starts. The list's distances and energies, per Cr, are from rougher runs with fewer k-points, on the structure relaxed from parallel spins. With the full k-points, and relaxed only where that promised a gain, this state lies 2.1 meV per Cr below parallel spins. Relaxing this order promised next to no gain, so its structure is the one to which the parallel start relaxed. The list leaves out further states, from +0.6 up."]}}